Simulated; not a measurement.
{"formula": "KTe2F9", "space_group": "P-1", "property": "refractive index and optical absorption", "method": {"name": "r²SCAN+rVV10 by independent particles, moved to HSE06's gap, without excitons, local fields, phonons or spin–orbit coupling", "program": "dft", "known_error": "In our tests on 54 crystals with direct gaps over 1.2 eV, it missed the refractive index measured below the gap by 3% on average, while Abbe numbers were about a quarter too high, and absorption near the edge was often only half the measured."}, "notes": ["Local fields would lower the index and the absorption most for light polarised perpendicular to its layers. In our tests on four layered semiconductors, that index less the one within the layers was 0.2 to 0.6 too high, so a large birefringence may be half the real one, and a small one many times too small or of the wrong sign. If p, d or f levels of Te form a band edge, spin–orbit coupling mixes them, which can shrink the spread between polarisations.", "The onsets rest on HSE06's gap, which is too narrow in such halides, and leave out excitons, which lower a real edge and so take back part of that error. In our tests on five, that gap lay from 1.5 eV under the measured edge of absorption to 0.3 above it.", "Coordinates of k are in the reciprocal axes of the conventional cell.", "The remaining notes are on the crystal's structure and ground state.", "The gap of a halide in r²SCAN+rVV10 is typically 25 to 35% too narrow, by our tests."], "caution": "Some of these results are doubtful; see the notes after them.", "values": {"refractive_index_at_long_wavelengths": 1.6, "electronic_permittivity": 2.55, "refractive_index_at_589_nm": 1.62, "refractive_index_at_589_nm_by_polarisation": {"at 40° from a": 1.59, "at 46° from c": 1.6, "at 30° from b": 1.65}, "birefringence_at_long_wavelengths": 0.056, "birefringence_at_589_nm": 0.062, "abbe_number": 44, "onset_of_direct_absorption_at_1_per_μm_eV": 6.18, "onset_above_band_gap_eV": 0.03, "onset_of_direct_absorption_at_10_per_μm_eV": 6.2, "direct_absorption_at_589_nm_per_μm": 0, "efficiency_of_an_ideal_solar_cell_0.5_μm_thick_by_direct_absorption_percent": 0.0}, "structure": {"cell": {"a": 4.608, "b": 9.14, "c": 9.312, "alpha": 108.12, "beta": 94.77, "gamma": 96.7}, "sites": [["K", "2i", 0.1222, 0.2636, 0.0391], ["Te", "2i", 0.1372, 0.4126, 0.6777], ["Te", "2i", 0.3755, 0.9606, 0.6927], ["F", "2i", 0.0698, 0.4185, 0.3442], ["F", "2i", 0.1436, 0.5902, 0.1856], ["F", "2i", 0.1406, 0.9581, 0.8596], ["F", "2i", 0.2103, 0.7304, 0.4604], ["F", "2i", 0.2285, 0.2355, 0.7509], ["F", "2i", 0.2688, 0.049, 0.4146], ["F", "2i", 0.3457, 0.5623, 0.8682], ["F", "2i", 0.3624, 0.8971, 0.1451], ["F", "2i", 0.4885, 0.2065, 0.2594]], "relaxed_in": "r²SCAN+rVV10", "starting_structure": "a calculated one from the Materials Project"}, "ground_state": {"method": "r²SCAN+rVV10", "program": "dft", "energy_above_hull_meV_per_atom": 0, "magnetic_order": "none"}, "notes_on_the_results": {"notes": ["Every transition is moved up by 0.97 eV, which makes the least direct gap 6.18 eV, as in HSE06. The band gap in HSE06 is 6.14 eV, and without phonons nothing is absorbed between the two.", "The transition across r²SCAN+rVV10's least direct gap, at the zone-boundary point k = (0.5, −0.5, 0.5), is allowed: its Kane energy 2|p|²/m is 1.31 eV, as a mean over polarisations.", "Some polarisation reaches 1 per μm at 6.18 eV, and at 6.52 eV all of them do, a spread of 0.34 eV. The first polarisation lies at 34° from b and the last at 33° from c, 77° apart.", "Up to 13 eV, the mean ε₂, smoothed, has 5 peaks, of which the lowest in energy and the most prominent are 2.0 at 6.6 eV, 3.4 at 8.1 eV, 2.6 at 9.1 eV and 2.0 at 10.9 eV.", "Spin–orbit coupling, which is left out, narrows the least direct gap by 0.10 eV, and may move the onsets by as much."]}, "run_times": {"this_property": ["HSE06 single point with band energies (24 atoms, 16 k-points, bands at 4 k-points): 35 s on 16 vCPUs (AMD EPYC).", "r²SCAN+rVV10 single point with independent-particle optics, 2 runs (24 atoms, 54 k-points): 25 s (1 k-point for the optics, 48 empty bands) and 8.8 min (77 empty bands) on 16 vCPUs (AMD EPYC).", "Together these used 2.6 vCPU-hours."]}}